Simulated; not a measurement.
{"step": "MoOCl3* → MoCl3* + O*", "covered_by": "Zn*, 16 in the cell, or 14.3 a nm²", "face": "Mo(110)", "about": "Part of a network of reactions for the thermal atomic layer deposition of Mo on itself. The slab was cut from the crystal at rev-vdW-DF2's lattice (a = 3.149 Å), and is 6.7 Å thick, with its lowest 50% of atoms held. In rev-vdW-DF2's tests of this slab with Cl, CO and an adatom, a finer k-mesh than the energies' moved an energy of adsorption by up to 0.03 eV (1.5%), a wider cell (where the site was the same) by 0.02 eV (0.8%), and more held layers by 0.02 eV (0.9%), where the percentages are of those energies' mean size. ", "method": "Plane-wave PAW DFT in our DFT code. rev-vdW-DF2 made the structures and vibrations, from starts that learned potentials proposed, and r²SCAN+rVV10, optB88-vdW and RPBE are single points on those structures. optB88-vdW is close kin to rev-vdW-DF2, so their agreement shows little. RPBE has no dispersion, so it binds large fragments too weakly, to the slab and to each other. A star marks what is adsorbed. Energies are electronic, with no zero-point energy unless they say so. PET-MAD ran with D3 dispersion. The slab is Mo64, with its lowest 32 atoms held, in a cell of 1.12 nm² by 25 Å, with a dipole correction. Its k-mesh is 2×2 shifted for structures and 3×3 for energies, which are extrapolated from a Gaussian smearing of 0.2 eV. Each energy had a search for lower electronic states. rev-vdW-DF2's also tested for a magnet, and the other methods have spin only where it found one. In a bond or a structure the slab's atoms are marked (s) and the layer's (l), and z is from the slab's highest atom under the layer alone. Atoms count as bonded within 1.22 times the sum of their covalent radii plus 0.1 Å, and hollows of different stacking aren't told apart. Wavenumbers are with the slab held still, so by the reduced mass the stretch of a bond to one of its atoms is too low, by up to about half where that atom is much the lighter. The layer is held still too, so the stretch of a heavy atom's bond to one of its light atoms can be several times too low. The layer serves as the surface. Its atoms stay near their places in the lowest arrangement found in which all touch the slab, and none of the slab's moves by over about 1.8 Å. Each energy is taken against that layer alone. Whatever the equation names is added to the whole layer. Whether such a layer would form, or last at a process's temperature, isn't tested here. Each reactant and product is at its lowest found, in a cell of its own with the whole layer.", "the_layer_alone_in_rev-vdW-DF2": {"copies_by_their_bonds": {"Zn to 4 Mo": 16}, "contacts_of_bonding_length_between_copies": {"Zn–Zn": 32}}, "search": "The learned potential PET-MAD began 18 scans and 40 guesses with the bonds half made, and refined the lowest. DFT tried 3 of its lowest paths, and a lower one may exist. Moves between sites are taken to be faster than the step.", "known_errors": ["Against 15 barriers of small molecules on Ru, Rh, Ir and NiAl, derived from measurements (three are those of functionals that match molecular beams, one of them RPBE), the mean absolute error was 0.41 eV (46% of the mean size) in rev-vdW-DF2, 0.50 (55%) in r²SCAN+rVV10, 0.35 (39%) in optB88-vdW and 0.16 (18%) in RPBE. On average rev-vdW-DF2 put the 7 from the gas 0.56 eV (77%) too low, the 5 splittings on the surface 0.29 eV (31%) too low and the 3 recombinations 0.28 eV (22%) too high. In rev-vdW-DF2, 29 differences between them of over 0.2 eV (0.87 on average) were 58% off, and 86% had the right sign. So rev-vdW-DF2 missed our pass mark (0.2 eV and 25%, with differences under 50% off and 85% right in sign). RPBE met it. Trends between faces are barely tested. No measured case had a halogen, a precursor or a large ligand, or was on Mo or a silicide.", "In all 26 whole reactions that were checked against tabulated enthalpies (of metal halides, carbonyls and RuO₄), all four methods put the way from the gaseous precursor to the film too far uphill, by a mean 1.6 to 1.9 eV a molecule (47% to 57% of the mean size). Their spread doesn't show this error, and how it's shared among the steps is unknown.", "That check is of clean faces. Among spectators only two values were checked, water's binding among O on Ru and CO's barrier to burning among O on Rh (with 0.44 of a layer, against the measured 0.5), and the mean absolute error was 0.18 eV (20% of the mean size) in rev-vdW-DF2, 0.33 (37%) in r²SCAN+rVV10, 0.18 (21%) in optB88-vdW and 0.27 (30%) in RPBE. These are too few for a pass.", "A lower arrangement may exist. A fragment that is no step's reactant has seldom had such a start.", "Of 161 random states and tops on covered faces, a search twice as long from another seed found one lower by over 0.1 eV for 29 (18%), by 1.12 eV at most, and only a higher one for 25. It found one for 1 of the 2 that had none.", "In 14 random cases with no spin in the narrower cells, VASP's r²SCAN+rVV10 gave the saddles' heights over their two ends within 0.008 eV of this program's on average (1.0% of their mean size), and 0.04 eV at worst."], "outcome": "The top is a saddle that was converged on DFT's forces, with a negative curvature along its mode. DFT relaxations from its two sides gave the structures before and after it. Those could stop at 0.05 eV/Å, so either may be a shelf and no true minimum.", "top_above_the_reactants_eV": {"covered": {"rev-vdW-DF2": 1.72, "r²SCAN+rVV10": 1.82, "optB88-vdW": 1.66, "RPBE": 1.77, "range": "0.16 eV, 9% of their mean size (0.16 eV without RPBE)"}, "clean": {"rev-vdW-DF2": 0.57, "r²SCAN+rVV10": 0.62, "optB88-vdW": 0.53, "RPBE": 0.46}}, "top_above_the_free_molecule_eV": {"covered": {"rev-vdW-DF2": -0.07, "r²SCAN+rVV10": -0.51, "optB88-vdW": -0.24, "RPBE": 1.34, "range": "1.85 eV, 343% of their mean size (0.44 eV without RPBE)", "signs": "differ, but only by RPBE's"}, "clean": {"rev-vdW-DF2": -4.8, "r²SCAN+rVV10": -5.2, "optB88-vdW": -4.75, "RPBE": -2.72}}, "rise_of_the_top_from_the_clean_face_eV": {"rev-vdW-DF2": 4.72, "r²SCAN+rVV10": 4.69, "optB88-vdW": 4.51, "RPBE": 4.06, "range": "0.66 eV, 15% of their mean size (0.21 eV without RPBE)", "signs": "agree"}, "rates": {"about": "By transition-state theory, at kT/h over the highest in free energy of the top and the two sides, with no tunnelling, diffusion or count of equivalent paths. Where two fragments meet, a constant is per site, and is to be multiplied by both coverages. The adsorbate's atoms vibrate harmonically on a rigid slab, with imaginary modes and those under 50 cm⁻¹ raised to that, which understates the entropy of what is loosely bound. They leave out the layer's own vibrations and the entropy of its arrangements. The products apart have no energy here, so no rise to them is counted.", "°C": [200, 300, 400], "forward": {"rev-vdW-DF2_zero_point_change_to_the_top_eV": -0.03, "rev-vdW-DF2_prefactor_over_the_top_at_300_°C_per_s": "6.5e+12", "log10_rate_constant_per_s": {"rev-vdW-DF2": [-5.3, -2.1, 0.1], "r²SCAN+rVV10": [-6.4, -3.0, -0.6], "optB88-vdW": [-4.6, -1.5, 0.6], "RPBE": [-5.8, -2.5, -0.2], "range": [1.8, 1.5, 1.2], "range_without_RPBE": [1.8, 1.5, 1.2]}}, "from_the_gas": {"about": "Of an ideal gas that is trapped at every collision, and then either leaves or takes this step, on 15 sites a nm².", "collisions_per_site_and_s_at_10_Pa": [5500.0, 5000.0, 4600.0], "log10_chance_per_collision": {"rev-vdW-DF2": [-5.3, -5.3, -5.2], "r²SCAN+rVV10": [-0.8, -1.5, -2.0], "optB88-vdW": [-3.5, -3.8, -4.0], "RPBE": [-20.4, -17.7, -15.8], "range": [19.6, 16.2, 13.8], "range_without_RPBE": [4.5, 3.8, 3.2]}}}, "in_rev-vdW-DF2": {"apart": {"MoOCl3*": "Mo to 1 Zn; Cl to 1 Zn (×3)"}, "along_the_path": {"before": {"eV_against_the_top_on_the_structures_mesh": -1.46, "parting_Mo1–O5_Å": 1.73, "bonded": "Mo to 3 Zn; Cl to 1 Zn (×2); O to 1 Zn"}, "top": {"eV_against_the_top_on_the_structures_mesh": 0.0, "parting_Mo1–O5_Å": 3.11, "bonded": "Mo to 3 Zn; O to 3 Zn"}, "after": {"eV_against_the_top_on_the_structures_mesh": -0.11, "parting_Mo1–O5_Å": 4.08, "bonded": "Mo to 3 Zn; O to 3 Zn"}}, "at_the_top": {"bonds_to_the_slab_Å": {"Mo1–Zn(l)": [2.67, 2.76, 2.89], "O5–Zn(l)": [1.96, 1.97, 1.99]}, "own_bonds_Å": {"Mo1–Cl2": 2.27, "Mo1–Cl3": 2.31, "Mo1–Cl4": 2.27}, "bader_charge_e": -1.44, "bader_charges_e": {"Mo1": 1.16, "Cl2": -0.49, "Cl3": -0.52, "Cl4": -0.49, "O5": -1.1}, "work_function_eV": {"the_layer_alone": 4.59, "with_it": 5.05}, "moment_of_the_cell_μB": 1.12, "wavenumbers_cm-1": "19i 32 46 59 68 71 89 100 149 304 326 337 362 378 406", "structure_Å": "Mo1 0.00 0.00 4.40; Cl2 -1.04 1.84 5.21; Cl3 -1.53 -1.66 4.92; Cl4 2.13 -0.10 5.19; O5 1.23 -2.59 3.19; Zn(l) 1.66 -0.92 2.22; Zn(l) -1.16 -0.89 2.17; Zn(l) 0.78 1.54 2.25; Zn(l) 2.69 -3.59 2.28; Zn(l) -0.18 -3.56 2.24"}}, "doubts": ["Some of these results are doubtful; see the notes after them."], "notes_on_the_results": {"doubts": ["In rev-vdW-DF2 1 of 5 starts of MoOCl3* on the clean face didn't stay as they were. The lowest of those became MoOCl2* + Cl*, 0.23 eV below the given state, which may be short-lived.", "On PET-MAD 60 of 64 starts of MoOCl3* on the clean face broke up, so it may split as it lands. Its state is only the lowest that stayed whole."]}, "run_times": ["a search for a fragment's layers with the learned potential PET-MAD (89 atoms): 1,170 s on 16 vCPUs (AMD EPYC).", "anneals by molecular dynamics, and relaxations with a learned potential, and not DFT (80 atoms): 114 s on one shared H100.", "relaxations with a learned potential, and not DFT (80 atoms): 1 s on one shared H100.", "rev-vdW-DF2 relaxation of a slab in our DFT code, 2 runs (80 atoms): 41 to 144 s each on 16 vCPUs (AMD EPYC, Intel Xeon).", "rev-vdW-DF2 single point on a slab in our DFT code, with a search for lower electronic states, 4 runs (80 to 85 atoms): 25 to 558 s each on 16 vCPUs (AMD EPYC, Intel Xeon).", "a search for a fragment's poses with the learned potential PET-MAD (85 atoms): 775 s on 16 vCPUs (Intel Xeon).", "a search for a step's saddles with the learned potential PET-MAD (85 atoms): 1,360 s on 16 vCPUs (Intel Xeon).", "rev-vdW-DF2 search for a saddle and its ends in our DFT code, with the learned potential PET-MAD choosing the steps (85 atoms): 2,379 s on 16 vCPUs (AMD EPYC).", "r²SCAN+rVV10 single point on a slab in our DFT code, with a search for lower electronic states, 2 runs (80 to 85 atoms): 216 to 1,955 s each on 16 vCPUs (AMD EPYC, Intel Xeon).", "optB88-vdW single point on a slab in our DFT code, with a search for lower electronic states, 2 runs (80 to 85 atoms): 76 to 1,174 s each on 16 vCPUs (AMD EPYC, Intel Xeon).", "RPBE single point on a slab in our DFT code, with a search for lower electronic states, 2 runs (80 to 85 atoms): 56 to 258 s each on 16 vCPUs (AMD EPYC, Intel Xeon).", "rev-vdW-DF2 force constants of an adsorbate by finite differences in our DFT code (85 atoms): 874 s on 16 vCPUs (AMD EPYC)."]}